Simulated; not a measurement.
{"formula": "Ga4AsP3", "space_group": "P-43m", "property": "point defect", "of": {"defect": "O on P's site"}, "method": {"name": "HSE06 supercell at one k-point, with the atoms held where r²SCAN left them after a search in PBEsol, and corrected for its size", "program": "VASP 6.6.1, with our DFT code for the band gap and the permittivities, and pydefect 0.10.1 for the correction", "known_error": "Twenty donors' levels were 0.13 eV from measured ones on average, but the eight deeper than 0.1 eV were 0.3 off and the worst 1.2."}, "notes": ["Charges from +1 to −1 were calculated, in a supercell of 48 atoms whose images lie 9.5 Å apart. There, at one mean-value k-point, away from Γ, VASP relaxed seven defect structures with PBEsol, and then, with r²SCAN, the best at each charge that the defect held. A relaxation stops, often at its first step in the second functional, once it is predicted to gain under 4 meV more in the first or 8 meV in the second, and that gain is counted. One that runs out of steps may have up to 50 meV left. The size correction (after Kumagai and Oba) uses a static permittivity of 11.8.", "Only the nearest neighbours are listed, so longer bonds may be left out.", "The remaining notes are on the crystal's structure and ground state.", "The gap in r²SCAN is typically 20 to 30% too narrow, by our tests."], "values": {"host_band_gap_eV": 1.94, "stable_charges": [1, -1], "transition_levels": [{"charges": "+1/-1", "above_valence_band_eV": 1.17, "below_conduction_band_eV": 0.78}]}, "structure": {"cell": {"a": 5.505}, "sites": [["Ga", "4e", 0.2542, 0.2542, 0.2542], ["As", "1a", 0, 0, 0], ["P", "3c", 0, 0.5, 0.5]], "relaxed_in": "r²SCAN", "starting_structure": "an ordered model of a disordered alloy, made by putting other elements into a structure from the Materials Project or the Crystallography Open Database and relaxing it with the learned potential PET-OMat"}, "ground_state": {"method": "r²SCAN", "program": "our DFT code", "energy_above_hull_meV_per_atom": 6, "magnetic_order": "none"}, "notes_on_the_results": {"notes": ["VASP then ran HSE06 on three of the defect's structures and on the perfect cell, with the atoms held. Those are the states that were stable in r²SCAN or might become so, and the hybrid hasn't tested any other charge. The valence-band top is the perfect cell's highest level, moved by r²SCAN's step from its k-point to the true top, and the gap of 1.9 eV is HSE06's by our DFT code.", "As the Fermi level rises through the gap, the defect's charge goes from +1 to −1. (+1/−1) lies 1.17 eV above the valence-band top and 0.78 eV below the conduction-band bottom. It takes more than one electron at once (negative U), and there the charge 0 lies 0.21 eV higher.", "Counting from the valence-band top, the study from r²SCAN's energies, in the same gap, has (+1/−1) at 1.08 eV.", "At a charge of +1, it has 4 Ga at 2.16 to 2.20 Å, where P had 4 Ga at 2.37 Å. At a charge of −1, it has 3 Ga at 1.92 to 2.14 Å, where P had 4 Ga at 2.37 Å, and lies 0.8 Å off the site, and one Ga atom has moved 0.8 Å towards the defect's site."]}, "run_times": {"this_property": ["Our DFT code, r²SCAN single point (8 atoms, 54 k-points): 8 s on 4 vCPUs (AMD EPYC).", "Our DFT code, HSE06 single point with band energies (8 atoms, 54 k-points, bands at 1 k-point): 14 s on 16 vCPUs (AMD EPYC).", "Our DFT code, r²SCAN single point with band energies (8 atoms, 108 k-points, bands at 4 k-points): 9 s on 4 vCPUs (AMD EPYC).", "Our DFT code, r²SCAN DFPT Γ-point phonons, permittivity and Born charges with their ground state (8 atoms, 5×5×5 k-mesh, 7×7×7 k-mesh for the density and further k-points of its own for the field's response): 32 s on 16 vCPUs (AMD EPYC).", "pydefect, finite-size charge corrections, 8 runs: 2 to 3 s each on 4 vCPUs, summing to 17 s.", "Its runs, timed or not, include those on the perfect crystal, and the semilocal search for the defect's structures."]}}